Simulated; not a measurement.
{"formula": "HfCo4Rh", "space_group": "F-43m", "property": "magnetic moments under pressure", "method": {"name": "r²SCAN, from cells of slightly less and more volume with the shape and atoms relaxed, at 0 K", "program": "dft", "known_error": "In our tests of r²SCAN on three strongly magnetic metals, the net moment's fall with pressure was within 12% of the measured one in two of them, but three times too small in YFe₂, and in 29 crystals whose d ln m/d ln V was 1 or more, another meta-GGA found no magnetic order in half, and typically differed by a factor of two in the rest."}, "notes": ["The values leave out spin–orbit coupling.", "The remaining notes are on the crystal's structure and ground state.", "r²SCAN puts the magnetic metals Cr, Fe and Co too low in energy beside many of their compounds, so one that has been made can seem unstable, most of all where that element is among its competing phases.", "The magnetic orders were compared without spin–orbit coupling, which is strong on Rh, and can change which is lowest.", "r²SCAN can give a metal moments that are too large, or that the real one lacks, and can choose the wrong order."], "values": {"log_moment_slope_with_log_volume": 0.69, "hydrostatic_bulk_modulus_GPa": 206}, "structure": {"cell": {"a": 6.742}, "sites": [["Hf", "4a", 0, 0, 0], ["Co", "16e", 0.6253, 0.6253, 0.6253], ["Rh", "4c", 0.25, 0.25, 0.25]], "relaxed_in": "r²SCAN", "starting_structure": "a calculated one from the Alexandria database"}, "ground_state": {"method": "r²SCAN", "program": "dft", "energy_above_hull_meV_per_atom": 53, "magnetic_order": "ferromagnetic"}, "notes_on_the_results": {"notes": ["With 2% less and more volume (steps of 0.02 in ln V), and the shape and atoms relaxed, in the same magnetic order, the pressure changes by +4.33 and −3.91 GPa, which is a bulk modulus of 206 GPa.", "The integral of the spin density's size, which is 1.55 μB per atom, changes by −1.36% when squeezed and by +1.39% when stretched, so d ln m/d ln V is 0.69. The net moment changes by −0.077 and +0.085 μB per formula unit."]}, "run_times": {"this_property": ["r²SCAN relaxation in a fixed cell, 3 runs (6 atoms, 11×11×11 k-mesh, spin-polarised, 3 steps): 10 to 13 s each on 16 vCPUs (AMD EPYC), summing to 35 s."]}}